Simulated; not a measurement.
{"step": "CH2CHCH* → CHCHCH* + H*", "face": "Rh(211)", "about": "Part of a network of reactions for the thermal atomic layer deposition of Rh on itself. The slab was cut from the crystal at rev-vdW-DF2's lattice (a = 3.811 Å), and is 8.4 Å thick, with its lowest 50% of atoms held. It has (111) terraces three atoms wide, between (100) steps. In rev-vdW-DF2's tests of this slab with Cl, CO and an adatom, a finer k-mesh than the energies' moved an energy of adsorption by up to 0.02 eV (1.3%), a wider cell (where the site was the same) by 0.006 eV (0.4%), and more held layers by 0.03 eV (1.7%), where the percentages are of those energies' mean size. The clean slab has no moment in rev-vdW-DF2, but r²SCAN+rVV10 has a magnetic state that is 2 meV an atom lower, which isn't used.", "method": "Plane-wave PAW DFT in our DFT code. rev-vdW-DF2 made the structures and vibrations, from starts that learned potentials proposed, and r²SCAN+rVV10, optB88-vdW and RPBE are single points on those structures. optB88-vdW is close kin to rev-vdW-DF2, so their agreement shows little, and RPBE has no dispersion, so it binds large fragments too weakly. A star marks what is adsorbed. Each fragment is alone in its cell on a clean face, where a film that grows is crowded and rough. Energies are electronic, with no zero-point energy unless they say so. The slab is Rh72, with its lowest 36 atoms held, in a cell of 1.07 nm² by 25 Å, with a dipole correction. Its k-mesh is 2×2 shifted for structures and 3×3 for energies, which are extrapolated from a Gaussian smearing of 0.2 eV. Each energy had a search for lower electronic states. rev-vdW-DF2's also tested for a magnet, and the other methods have spin only where it found one. Wavenumbers are with the slab held still, so by the reduced mass the stretch of a bond to one of its atoms is too low, by up to about half where that atom is much the lighter. Reactants and products are each at their lowest found, and apart, from runs that aren't among those timed here. Atoms count as bonded within 1.22 times the sum of their covalent radii plus 0.1 Å, and hollows of different stacking aren't told apart.", "search": "The learned potential PET-MAD began 18 scans and 40 guesses with the bonds half made, and refined the lowest, which it also tried at 24 other places. Another learned potential climbed from 32 copies of the lowest tops. DFT tried 3 of the lowest paths, and a lower one may exist. Moves between sites and conformers are taken to be faster than the step. One calculator jumped between all these structures, which is the likely cause of any warning on its trajectory's energy.", "known_errors": ["Against 15 barriers of small molecules on Ru, Rh, Ir and NiAl, derived from measurements (three are those of functionals that match molecular beams, one of them RPBE), the mean absolute error was 0.41 eV (46% of the mean size) in rev-vdW-DF2, 0.50 (55%) in r²SCAN+rVV10, 0.35 (39%) in optB88-vdW and 0.16 (18%) in RPBE. On average rev-vdW-DF2 put the 7 from the gas 0.56 eV (77%) too low, the 5 splittings on the surface 0.29 eV (31%) too low and the 3 recombinations 0.28 eV (22%) too high. In rev-vdW-DF2, 29 differences between them of over 0.2 eV (0.87 on average) were 58% off, and 86% had the right sign. So rev-vdW-DF2 missed our pass mark (0.2 eV and 25%, with differences under 50% off and 85% right in sign). RPBE met it. Trends between faces are barely tested. No measured case had a halogen, a precursor or a large ligand, or was on Mo or a silicide.", "A random 162 steps were searched again on PET-MAD alone, about three times as hard and from another seed. In rev-vdW-DF2 its top was over 0.1 eV lower (about 14% of a typical barrier) in 24, and that much higher in 11. Only 10 of the lower ones were converged saddles that lead to the products, and those were at most 0.5 eV lower.", "As a test of the program alone, VASP made r²SCAN+rVV10 single points on the same structures for 1099 steps of smaller fragments without spin. Its barriers differed from our DFT code's by a mean 0.004 eV (0.6% of their mean size), and by at most 0.03."], "outcome": "The top is a saddle that was converged on DFT's forces, with a negative curvature along its mode. DFT relaxations from its two sides gave the structures before and after it. Those could stop at 0.05 eV/Å, so either may be a shelf and no true minimum.", "top_above_the_reactants_eV": {"rev-vdW-DF2": 0.45, "r²SCAN+rVV10": 0.4, "optB88-vdW": 0.57, "RPBE": 0.66, "range": "0.26 eV, 50% of their mean size (0.17 eV without RPBE)"}, "reaction_energy_eV": {"rev-vdW-DF2": -0.28, "r²SCAN+rVV10": -0.38, "optB88-vdW": -0.21, "RPBE": -0.09, "range": "0.29 eV, 121% of their mean size (0.17 eV without RPBE)", "signs": "agree"}, "rates": {"about": "By transition-state theory, at kT/h over the highest in free energy of the top and the two sides, with no tunnelling, diffusion or count of equivalent paths. Where two fragments meet, a constant is per site, and is to be multiplied by both coverages. The adsorbate's atoms vibrate harmonically on a rigid slab, with imaginary modes and those under 50 cm⁻¹ raised to that, which understates the entropy of what is loosely bound.", "°C": [200, 300, 400], "forward": {"rev-vdW-DF2_zero_point_change_to_the_top_eV": -0.16, "rev-vdW-DF2_prefactor_over_the_top_at_300_°C_per_s": "5.6e+12", "log10_rate_constant_per_s": {"rev-vdW-DF2": [9.7, 10.3, 10.7], "r²SCAN+rVV10": [10.2, 10.7, 11.0], "optB88-vdW": [8.3, 9.2, 9.7], "RPBE": [7.4, 8.4, 9.1], "range": [2.8, 2.3, 1.9], "range_without_RPBE": [1.9, 1.5, 1.3]}}, "backward": {"rev-vdW-DF2_zero_point_change_to_the_top_eV": -0.04, "rev-vdW-DF2_prefactor_over_the_top_at_300_°C_per_s": "7.1e+12", "log10_rate_constant_per_s": {"rev-vdW-DF2": [5.5, 6.8, 7.7], "r²SCAN+rVV10": [4.9, 6.3, 7.3], "optB88-vdW": [4.9, 6.3, 7.3], "RPBE": [5.2, 6.6, 7.6], "range": [0.6, 0.5, 0.4], "range_without_RPBE": [0.6, 0.5, 0.4]}}}, "in_rev-vdW-DF2": {"apart": {"CH2CHCH*": "C to 2 Rh; C to 1 Rh (×2)", "CHCHCH*": "C to 2 Rh (×2)", "H*": "H to 2 Rh"}, "along_the_path": {"before": {"eV_against_the_top_on_the_structures_mesh": -0.45, "parting_C5–H7_Å": 1.1, "bonded": "C to 2 Rh; C to 1 Rh (×2)"}, "top": {"eV_against_the_top_on_the_structures_mesh": 0.0, "parting_C5–H7_Å": 1.45, "bonded": "C to 2 Rh (×2); C to 1 Rh; H to 1 Rh"}, "after": {"eV_against_the_top_on_the_structures_mesh": -0.56, "parting_C5–H7_Å": 3.05, "bonded": "C to 2 Rh (×2); H to 3 Rh"}}, "at_the_top": {"bonds_to_the_slab_Å": {"C1–Rh(s)": [2.03, 2.07], "C3–Rh(s)": [2.47], "C5–Rh(s)": [2.07, 2.15], "H7–Rh(s)": [1.76]}, "own_bonds_Å": {"C1–H2": 1.1, "C1–C3": 1.43, "C3–H4": 1.1, "C3–C5": 1.44, "C5–H6": 1.1}, "bader_charge_e": -0.34, "bader_charges_e": {"C1": -0.21, "H2": 0.05, "C3": -0.07, "H4": 0.05, "C5": -0.24, "H6": 0.06, "H7": 0.01}, "work_function_eV": {"clean": 5.15, "with_it": 4.73}, "d_band_centre_of_the_bonded_atoms_when_clean_eV": -1.73, "largest_move_of_a_slab_atom_Å": 0.13, "wavenumbers_cm-1": "770i 136 229 313 344 458 520 553 656 742 825 898 957 1059 1157 1195 1324 1361 2988 2999 3014", "structure_Å": "C1 0.00 0.00 0.73; H2 0.84 -0.33 1.36; C3 -1.15 0.53 1.39; H4 -1.27 0.31 2.46; C5 -2.01 1.53 0.83; H6 -2.55 2.19 1.53; H7 -1.15 2.54 0.23; Rh(s) 0.27 0.26 -1.26; Rh(s) -1.20 -1.53 0.03; Rh(s) -1.86 1.98 -1.27; Rh(s) -3.33 0.17 0.01"}}, "run_times": ["a search for a fragment's poses with the learned potential PET-MAD (79 atoms): 341 s on 16 vCPUs (AMD EPYC).", "a search for a step's saddles with the learned potential PET-MAD (79 atoms): 663 s on 16 vCPUs (Intel Xeon).", "rev-vdW-DF2 search for a saddle and its ends in our DFT code, with the learned potential PET-MAD choosing the steps, 2 runs (79 atoms): 476 to 1,113 s each on 16 vCPUs (AMD EPYC, Intel Xeon).", "rev-vdW-DF2 relaxation of a slab in our DFT code (72 atoms): 34 s on 16 vCPUs (AMD EPYC).", "rev-vdW-DF2 single point on a slab in our DFT code, with a search for lower electronic states, 3 runs (72 to 79 atoms): 25 to 373 s each on 16 vCPUs (AMD EPYC).", "r²SCAN+rVV10 single point on a slab in our DFT code, with a search for lower electronic states, 2 runs (72 to 79 atoms): 122 to 253 s each on 16 vCPUs (AMD EPYC, Intel Xeon).", "optB88-vdW single point on a slab in our DFT code, with a search for lower electronic states, 2 runs (72 to 79 atoms): 38 to 209 s each on 16 vCPUs (AMD EPYC, Intel Xeon).", "RPBE single point on a slab in our DFT code, with a search for lower electronic states, 2 runs (72 to 79 atoms): 29 to 62 s each on 16 vCPUs (AMD EPYC, Intel Xeon).", "searches for saddles and their ends with a learned potential, and not DFT (79 atoms): 12 s on one shared H100.", "rev-vdW-DF2 force constants of an adsorbate by finite differences in our DFT code, 2 runs (79 atoms): 263 to 1,483 s each on 16 vCPUs (AMD EPYC, Intel Xeon)."]}